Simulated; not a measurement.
{"formula": "TlInS2", "space_group": "R-3m", "property": "orbital make-up of the electronic states", "method": {"name": "r²SCAN, with Löwdin's projections of the states", "program": "our DFT code", "known_error": "In our tests on 61 crystals, our DFT code and VASP agreed within 0.05 eV on a centre and 1 point on a share nine times in ten, but another choice of orbitals often changes a share by 10 to 60% of itself, and typically moves a centre by 0.1 eV, or by 0.3 for an early metal's d and 0.7 for a metal's p."}, "notes": ["Our DFT code projects the states on free atoms' orbitals, made orthogonal by Löwdin's method, and our own script averages over energy, so counts and shares are approximate.", "A shell's centre is the mean energy of the middle 80% of its filled states, over all its element's atoms, and its marks are the means around their 10% and 90% points. Its count includes its share of the bonds, so a formally empty shell has one too.", "Energies are from the valence-band top, and states are counted down to −17 eV. A shell may have gaps between its marks, so its centre is a mean and needn't be a level. Weight in a distant band can pull a mark far out, and the centre too.", "The shares of the highest filled and the lowest empty state are means over any states that are degenerate with them. Those within 0.3 eV can differ, since a flatter band nearby can outweigh that state.", "The rest of the states lies in shells that aren't named, such as most elements' outer s, or in no orbital, as between the atoms.", "These states are calculated without spin–orbit coupling, which would split In 5p and Tl 6p.", "The remaining notes are on the crystal's structure and ground state.", "The measured crystal that matches it was made under high pressure, and may be only metastable at normal pressure."], "caution": "The crystal's structure or ground state is in some doubt; see the notes after the results.", "structure": {"cell": {"a": 3.871, "c": 22.428}, "sites": [["Tl", "3a", 0, 0, 0], ["In", "3b", 0, 0, 0.5], ["S", "6c", 0, 0, 0.2307]], "relaxed_in": "r²SCAN", "starting_structure": "a measured one from the Crystallography Open Database"}, "values": {"filled_shells": {"Tl 6s": {"electrons_per_atom": 1.8, "centre_eV": -4.74, "lower_mark_eV": -6.5, "upper_mark_eV": -1.1}, "Tl 6p": {"electrons_per_atom": 0.9, "centre_eV": null, "lower_mark_eV": null, "upper_mark_eV": -1.6}, "In 5s": {"electrons_per_atom": 0.9, "centre_eV": -6.15, "lower_mark_eV": -12.6, "upper_mark_eV": -4.1}, "In 5p": {"electrons_per_atom": 1.5, "centre_eV": null, "lower_mark_eV": null, "upper_mark_eV": -2.1}, "S 3p": {"electrons_per_atom": 4.7, "centre_eV": -2.62, "lower_mark_eV": -5.6, "upper_mark_eV": -1.0}}, "shares_within_0.3_eV_of_the_valence_band_top_percent": {"S 3p": 78, "Tl 6s": 18, "In 5p": 1, "Tl 6p": 1, "the rest": 2}, "shares_within_0.3_eV_of_the_conduction_band_bottom_percent": {"Tl 6p": 47, "In 5s": 24, "S 3p": 15, "In 5p": 4, "the rest": 9}, "shares_of_the_highest_filled_state_percent": {"S 3p": 80, "Tl 6s": 17, "In 5p": 2, "the rest": 2}, "shares_of_the_lowest_empty_state_percent": {"In 5s": 43, "Tl 6p": 35, "S 3p": 17, "the rest": 5}}, "ground_state": {"method": "r²SCAN", "program": "our DFT code", "energy_above_hull_meV_per_atom": 0, "magnetic_order": "none"}, "notes_on_the_results": {"notes": ["Part of Tl 6p lies far down, among the s bands, which pull its lower mark down to −12.7 eV, and can pull its centre too, which comes out at −4.79 eV, so neither is given as a value.", "Part of In 5p lies far down, among the s bands, which pull its lower mark down to −13.1 eV, and can pull its centre too, which comes out at −6.30 eV, so neither is given as a value.", "The remaining notes are on the crystal's structure and ground state.", "Without spin–orbit coupling, a narrow gap in r²SCAN of a compound of Sb, Te, Hg or Tl can be too wide as well as too narrow."]}, "run_times": {"this_property": ["Our DFT code, r²SCAN single point with density of states (4 atoms, 9×9×9 k-mesh, 17×17×17 k-mesh for the density of states): 9 s on 16 vCPUs (AMD EPYC)."]}}